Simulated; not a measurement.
{"formula": "MnAuZn4", "space_group": "P6/mmm", "property": "relaxed structure and formation energy", "method": {"name": "r²SCAN", "program": "dft", "known_error": "On magnetic metals in our tests, it missed measured formation enthalpies by 0.08 eV per atom and volumes by 2% on average. Its competing phases and elements may have used any of our builds. Put on one zero, their energies agreed within 0.13 meV per atom in nine of ten, but about one magnetic run in fifty ended in another state."}, "notes": ["A learned potential took the relaxation's first steps, and DFT finished it. No distortion of lower symmetry was looked for, except any that an order of spins or orbitals brings, so the crystal may be unstable against one.", "The values with spin–orbit coupling rest on a further run, with no atom moved and the spins started along c. All the others leave it out.", "The hull is built from a list of measured and predicted phases of these elements, in the same method. Most of those were relaxed by a learned potential and then loosely by DFT, which in a few left the potential's cell as it was.", "In our tests the cohesive energies of 22 transition metals missed by 0.4 eV per atom on average, and a compound carries its elements' errors in proportion.", "The states at the Fermi level are averaged over about 0.1 eV.", "The formation energy is relative to antiferromagnetic δ-Mn (lower in r²SCAN than its usual form), fcc Au and hcp Zn.", "Our list of phases has no other structure of this formula, so none was compared.", "r²SCAN can give a metal moments that are too large, or that the real one lacks, and can choose the wrong order."], "caution": "Some of these results are doubtful; see the notes after them.", "values": {"formation_energy_eV_per_atom": -0.133, "energy_above_hull_meV_per_atom": 36, "cohesive_energy_eV_per_atom": 2.22, "band_gap_eV": 0.0, "states_at_fermi_level_per_eV_per_atom": 0.25, "unenhanced_sommerfeld_coefficient_mJ_per_K2_per_mol_of_atoms": 0.6, "density_g_per_cm3": 9.71, "volume_Å3_per_atom": 14.63, "magnetic_order": "antiferromagnetic", "kind_of_order_is_decided_in_this_method": false, "net_moment_μB_per_formula_unit": 0.0, "formation_energy_with_spin_orbit_eV_per_atom": -0.141, "band_gap_with_spin_orbit_eV": 0.0, "states_at_fermi_level_with_spin_orbit_per_eV_per_atom": 0.26, "dimensions_of_bonding": 3, "is_polar": false, "nearest_neighbours_Å": {"Zn–Zn": 2.5, "Mn–Au": 2.71}, "neighbours": {"Mn": "2 Au at 2.71 Å and 12 Zn at 2.82 Å", "Au": "2 Mn at 2.71 Å and 12 Zn at 2.86 Å", "Zn": "5 Zn (3 at 2.50, 1 at 2.63 and 1 at 2.78 Å), 3 Mn at 2.82 Å and 3 Au at 2.86 Å"}, "lowest_mixture_of_other_formulas": [{"formula": "AuZn3", "space_group": "Pm-3n", "share_of_atoms": 0.518, "formation_energy_eV_per_atom": -0.18, "structure_is_from": "the Materials Project"}, {"formula": "MnZn3", "space_group": "Pm-3m", "share_of_atoms": 0.37, "formation_energy_eV_per_atom": -0.101, "structure_is_from": "the Materials Project"}, {"formula": "Mn2Au", "space_group": "I4/mmm", "share_of_atoms": 0.111, "formation_energy_eV_per_atom": -0.344, "structure_is_from": "the Materials Project"}], "energy_above_that_mixture_meV_per_atom": 36}, "structure": {"cell": {"a": 4.325, "c": 5.419}, "sites": [["Mn", "1a", 0, 0, 0], ["Au", "1b", 0, 0, 0.5], ["Zn", "4h", "1/3", "2/3", 0.2431]], "relaxed_in": "r²SCAN", "before_relaxation": {"source": "a calculated one from the Alexandria database", "space_group": "P6/mmm", "cell": {"a": 4.329, "c": 5.542}, "sites": [["Mn", "1a", 0, 0, 0], ["Au", "1b", 0, 0, 0.5], ["Zn", "4h", "1/3", "2/3", 0.2399]]}}, "notes_on_the_results": {"notes": ["The magnetic order is undecided, since the lowest states are too close to rank with confidence."]}, "run_times": {"relaxation_and_ground_state": ["The learned potential PET-OMat, first guess at the structure, which DFT may not use (6 atoms): 8 s on 4 vCPUs (Intel Xeon).", "r²SCAN single point, 10 runs (spin-polarised): from 6 s (6 atoms, 135 k-points) to 15 s (6 atoms, 1,440 k-points) on 4 vCPUs (AMD EPYC), summing to 98 s.", "r²SCAN single point, 6 runs (spin-polarised): from 5 s (12 atoms, 350 k-points, light settings) to 39 s (24 atoms, 288 k-points, light settings) on 16 vCPUs (AMD EPYC), summing to 2.2 min.", "r²SCAN relaxation, 3 runs (spin-polarised, 5 steps): from 7 s (6 atoms, 567 k-points) to 19 s (12 atoms, 288 k-points) on 16 vCPUs (AMD EPYC), summing to 39 s.", "r²SCAN single point with band energies (12 atoms, 720 k-points, bands at 120 k-points, spin-polarised): 30 s on 16 vCPUs (AMD EPYC).", "r²SCAN single point with density of states (12 atoms, 147 k-points, 1,176-point k-mesh for the density of states, spin-polarised): 10 s on 16 vCPUs (AMD EPYC).", "r²SCAN+SOC single point with density of states (12 atoms, 147 k-points, 1,176-point k-mesh for the density of states): 29 s on 16 vCPUs (AMD EPYC).", "Together these used 72 vCPU-minutes."]}}